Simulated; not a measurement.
{"material": "R-3m SrSn₂As₂(0001) on Pmmn Cu₃Sn(021)", "family": "joints between two conductors", "design": {"substrate": "Cu3Sn", "film": "SrSn2As2", "fit": 1}, "method": "One abrupt interface between two stoichiometric slabs in vacuum, at 0 K, with the film strained to the substrate. Indices are on the axes of each space group's standard setting. Each crystal was relaxed beforehand in r²SCAN+rVV10 in VASP. The learned potential PET-MAD ranked its faces and endings, and with D3 chose the arrangement, and but for magnetic metals and some other magnets set the film's thinning and inner displacements and each slab's far face, which DFT holds as they are. r²SCAN+rVV10 in our DFT code (PAW, 480 eV, dipole correction) relaxed up to 6 Å on each side of the interface, and the same atoms of each slab alone, for up to three pairs of endings. The values are those of the pair with the highest work of separation less the cost of its two cuts, which is the potential's less what the bare slabs gain in DFT.", "check_against_measurements": {"summary": "The works were compared with published values for 30 pairs. The 6 pairs of solid elements, whose values rest on estimated surface energies, were 0.27 J/m² off (root mean square), but the 24 of a metal on a carbide, nitride or boride, mostly measured as liquid drops and then raised by 28% (the median by which the solid metals' calculated surface energies exceed their liquids' measured surface tensions), were 1.3 J/m² too high on average, and their differences hardly beat predicting none (1.15 against 1.26 J/m²). The work functions of 41 faces, nearly all of elements, were 0.31 eV off, and 0.11 eV too low on average. Works between other compounds, and the distance, are unchecked. About a fifth of the library was added after this comparison: most of its magnets, ordered alloys and semimetals, every crystal of over 24 atoms, and those with Pr, Nd or a noble gas.", "properties": {"work of separation": {"bar": "missed, with an error in a change of 1.18 J/m², against a bar of 0.45 and 1.44 for predicting no change", "least_change_taken_as_resolved": "1.45 J/m²"}, "contact potential": {"bar": "missed, with an error in a change of 0.41 eV, against a bar of 0.30 and 0.82 for predicting no change", "least_change_taken_as_resolved": "0.45 eV"}}}, "warnings": ["Nothing tests how far the two crystals would react in time, or whether this interface could be grown. Other faces, endings or oxygen contents can give very different values."], "caution": "Some of these results are doubtful; see the notes after them.", "substrate": {"formula": "Cu3Sn", "space_group": "Pmmn", "lattice_lengths_A": [4.282, 5.459, 4.757], "face": "(021)", "cells_in_the_ending": 1, "outer_planes_before_relaxing": "Cu₃Sn, Cu₃Sn at 0.9 Å, Cu₃Sn at 2.4 Å", "on_the_relaxed_bare_face": "each element's outermost atom lies at a depth of 0.0 Å for Sn and 0.2 Å for Cu", "bare_work_function_eV": 4.52}, "film": {"formula": "SrSn2As2", "space_group": "R-3m", "lattice_lengths_A": [4.23, 4.23, 26.685], "face": "(0001)", "cells_in_the_ending": 1, "outer_planes_before_relaxing": "Sn, As at 1.4 Å", "on_the_relaxed_bare_face": "each element's outermost atom lies at a depth of 0.0 Å for Sn, 1.4 Å for As and 3.3 Å for Sr", "note": "The lattice lengths are the unstrained crystal's, and the bare levels the strained film's.", "bare_work_function_eV": 3.75}, "fit": "6 cells of SrSn₂As₂(0001) on 2 of Cu₃Sn(021), with [1-210] along [100], in 93.9 Å² and 140 atoms; the film is strained by +1.2% and −0.2% in the plane and −0.4% along its normal", "values": {"work_of_separation_J_per_m2": 0.78, "shortest_distance_across_A": 2.52, "contact_potential_eV": -0.77}, "standard_errors": {"contact_potential_eV": 0.23}, "definitions": {"work_of_separation_J_per_m2": "The energy to part the interface into two relaxed slabs, with the film still strained.", "shortest_distance_across_A": "The shortest distance between an atom of the substrate and one of the film.", "contact_potential_eV": "The film's work function less the substrate's, on the bare faces that join.", "standard_errors": "Rough allowances for tied endings, a field in a slab, charge in r²SCAN's bands or a semimetal's gap on the k-mesh. They aren't statistical, and leave out the method's own error."}, "search": ["the learned potential PET-MAD, with D3's dispersion, relaxed 32 placings, and has a work of separation of 0.99 J/m² for this one", "Cu₃Sn ends, before relaxing and in one cell of its face, in Cu₃Sn, Cu₃Sn at 0.9 Å, Cu₃Sn at 2.4 Å", "SrSn₂As₂ ends, before relaxing and in one cell of its face, in Sn, As at 1.4 Å"], "other_endings": [], "bonding": "shortest distance across 2.52 Å (Sn–Cu, the film's atom first); contacts within 1.17 times their covalent radii and 0.7 Å of both atoms' shortest: Sn–Cu 8.5 per nm² at 2.52–3.14 Å, Sn–Sn 2.1 per nm² at 3.04–3.19 Å", "structure": {"cell_A": [[4.282, 0.0, 0.0], [0.0, 21.937, 0.0], [0.0, 0.0, 40.96]], "symbols": "Cu Cu Sn Cu Cu Sn Cu Cu Cu Cu Sn Cu Cu Sn Cu Cu Cu Cu Sn Cu Cu Sn Cu Cu Cu Cu Sn Cu Cu Sn Cu Cu Cu Cu Sn Cu Cu Sn Cu Cu Cu Cu Sn Cu Cu Sn Cu Cu Cu Cu Sn Cu Cu Sn Cu Cu Cu Cu Sn Cu Cu Sn Cu Cu Cu Cu Sn Cu Cu Sn Cu Cu Cu Cu Sn Cu Cu Sn Cu Cu Sn As Sr As Sn Sn As Sr As Sn Sn As Sr As Sn Sn As Sr As Sn Sn As Sr As Sn Sn As Sr As Sn Sn As Sr As Sn Sn As Sr As Sn Sn As Sr As Sn Sn As Sr As Sn Sn As Sr As Sn Sn As Sr As Sn", "substrate_atoms": 80, "positions_from_the_learned_potential_A": [[4.28, 10.46, 6.77], [4.28, 7.54, 6.85], [4.28, 4.82, 6.51], [4.28, 2.13, 6.85], [2.14, 0.82, 7.35], [2.14, 9.0, 7.07], [2.14, 6.27, 7.37], [2.14, 3.38, 7.4], [4.28, 6.27, 8.94], [4.28, 3.5, 9.02], [4.28, 0.73, 9.05], [4.28, 8.93, 9.0], [2.14, 7.66, 9.61], [2.14, 4.89, 9.7], [2.14, 2.19, 9.73], [2.14, 10.16, 9.73], [4.28, 2.24, 11.26], [0.0, 10.27, 11.3], [0.0, 7.55, 11.3], [0.0, 4.8, 11.32], [2.14, 3.5, 12.03], [2.14, 0.73, 12.01], [2.14, 8.98, 12.05], [2.14, 6.11, 12.14], [0.02, 9.06, 13.62], [0.01, 6.2, 13.65], [4.27, 3.47, 13.67], [4.26, 0.67, 13.68], [2.17, 10.34, 14.34], [2.16, 7.6, 14.48], [2.15, 4.91, 14.36], [2.1, 1.94, 14.37], [0.0, 5.0, 15.92], [4.18, 2.0, 16.0], [0.05, 10.31, 16.09], [0.02, 7.51, 16.23], [2.17, 6.19, 16.75], [2.06, 3.46, 16.61], [2.04, 0.72, 16.58], [2.2, 8.82, 16.86], [4.28, 21.43, 6.77], [4.28, 18.51, 6.85], [4.28, 15.79, 6.51], [4.28, 13.1, 6.85], [2.14, 11.79, 7.35], [2.14, 19.97, 7.07], [2.14, 17.24, 7.37], [2.14, 14.35, 7.4], [4.28, 17.24, 8.94], [4.28, 14.47, 9.02], [4.28, 11.7, 9.05], [4.28, 19.9, 9.0], [2.14, 18.62, 9.61], [2.14, 15.86, 9.7], [2.14, 13.16, 9.73], [2.14, 21.13, 9.73], [4.28, 13.2, 11.26], [0.0, 21.24, 11.3], [0.0, 18.52, 11.3], [0.0, 15.77, 11.32], [2.15, 14.46, 12.03], [2.15, 11.7, 12.01], [2.13, 19.95, 12.0], [2.14, 17.02, 12.15], [4.26, 20.04, 13.55], [4.28, 17.12, 13.67], [0.02, 14.46, 13.67], [0.02, 11.63, 13.64], [2.1, 21.28, 14.32], [2.13, 18.57, 14.34], [2.15, 15.84, 14.44], [2.18, 12.96, 14.39], [0.02, 15.96, 16.07], [0.07, 13.0, 15.86], [4.2, 21.22, 16.05], [4.27, 18.47, 16.02], [2.13, 17.23, 16.64], [2.22, 14.4, 16.78], [2.2, 11.7, 16.55], [2.08, 19.83, 16.63], [0.36, 1.03, 34.45], [0.36, 3.47, 33.07], [2.5, 2.26, 31.15], [0.36, 1.04, 29.19], [2.49, 21.76, 27.84], [2.5, 2.27, 25.6], [0.36, 1.06, 24.26], [0.4, 3.48, 22.36], [2.64, 2.34, 20.32], [0.51, 1.12, 18.9], [2.5, 19.31, 34.45], [2.5, 21.75, 33.07], [0.36, 20.54, 31.15], [2.5, 19.32, 29.19], [0.35, 18.1, 27.84], [0.36, 20.55, 25.6], [2.5, 19.34, 24.26], [2.48, 21.8, 22.34], [0.31, 20.61, 20.34], [2.45, 19.35, 19.06], [0.36, 15.65, 34.45], [0.36, 18.1, 33.07], [2.5, 16.88, 31.15], [0.36, 15.67, 29.19], [2.49, 14.45, 27.84], [2.5, 16.89, 25.6], [0.36, 15.68, 24.26], [0.31, 18.13, 22.31], [2.4, 16.93, 20.3], [0.21, 15.77, 18.81], [2.5, 12.0, 34.45], [2.5, 14.44, 33.07], [0.36, 13.23, 31.15], [2.5, 12.01, 29.19], [0.35, 10.79, 27.84], [0.36, 13.24, 25.6], [2.5, 12.02, 24.26], [2.46, 14.47, 22.31], [0.27, 13.27, 20.29], [2.42, 11.99, 19.07], [0.36, 8.34, 34.45], [0.36, 10.78, 33.07], [2.5, 9.57, 31.15], [0.36, 8.36, 29.19], [2.49, 7.14, 27.84], [2.5, 9.58, 25.6], [0.36, 8.37, 24.26], [0.34, 10.79, 22.27], [2.5, 9.48, 20.23], [0.33, 8.18, 18.82], [2.5, 4.68, 34.45], [2.5, 7.13, 33.07], [0.36, 5.92, 31.15], [2.5, 4.7, 29.19], [0.35, 3.48, 27.84], [0.36, 5.93, 25.6], [2.5, 4.71, 24.26], [2.51, 7.19, 22.41], [0.41, 5.97, 20.49], [2.57, 4.89, 19.16]], "relaxed_positions_A": [[4.28, 10.46, 6.77], [4.28, 7.54, 6.85], [4.28, 4.82, 6.51], [4.28, 2.13, 6.85], [2.14, 0.82, 7.35], [2.14, 9.0, 7.07], [2.14, 6.27, 7.37], [2.14, 3.38, 7.4], [4.28, 6.27, 8.94], [4.28, 3.5, 9.02], [4.28, 0.73, 9.05], [4.28, 8.93, 9.0], [2.14, 7.66, 9.61], [2.14, 4.89, 9.7], [2.14, 2.19, 9.73], [2.14, 10.16, 9.73], [4.28, 2.24, 11.26], [0.0, 10.27, 11.3], [0.0, 7.55, 11.3], [0.0, 4.8, 11.32], [2.14, 3.5, 12.02], [2.13, 0.73, 12.02], [2.14, 8.98, 12.04], [2.14, 6.09, 12.15], [0.01, 9.05, 13.62], [0.0, 6.17, 13.64], [4.27, 3.43, 13.7], [4.26, 0.62, 13.71], [2.16, 10.32, 14.36], [2.14, 7.58, 14.48], [2.15, 4.9, 14.39], [2.1, 1.9, 14.42], [0.02, 4.99, 15.92], [4.21, 1.94, 16.01], [0.02, 10.29, 16.11], [0.02, 7.47, 16.29], [2.19, 6.18, 16.77], [2.09, 3.44, 16.63], [2.07, 0.64, 16.59], [2.16, 8.82, 16.82], [4.28, 21.43, 6.77], [4.28, 18.51, 6.85], [4.28, 15.79, 6.51], [4.28, 13.1, 6.85], [2.14, 11.79, 7.35], [2.14, 19.97, 7.07], [2.14, 17.24, 7.37], [2.14, 14.35, 7.4], [4.28, 17.24, 8.94], [4.28, 14.47, 9.02], [4.28, 11.7, 9.05], [4.28, 19.9, 9.0], [2.14, 18.62, 9.61], [2.14, 15.86, 9.7], [2.14, 13.16, 9.73], [2.14, 21.13, 9.73], [4.28, 13.2, 11.26], [0.0, 21.24, 11.3], [0.0, 18.52, 11.3], [0.0, 15.77, 11.32], [2.14, 14.46, 12.01], [2.14, 11.7, 12.03], [2.14, 19.95, 11.99], [2.14, 17.02, 12.17], [4.26, 20.03, 13.56], [4.28, 17.11, 13.67], [0.01, 14.4, 13.68], [0.01, 11.6, 13.66], [2.11, 21.26, 14.33], [2.13, 18.57, 14.36], [2.14, 15.81, 14.41], [2.17, 12.9, 14.46], [0.0, 15.91, 16.04], [0.06, 12.97, 15.9], [4.22, 21.15, 16.1], [4.26, 18.41, 16.04], [2.12, 17.17, 16.62], [2.2, 14.38, 16.77], [2.18, 11.67, 16.65], [2.09, 19.75, 16.72], [0.37, 1.07, 34.58], [0.37, 3.51, 33.2], [2.51, 2.3, 31.28], [0.37, 1.08, 29.31], [2.51, 21.8, 27.96], [2.51, 2.31, 25.73], [0.37, 1.1, 24.38], [0.43, 3.53, 22.44], [2.65, 2.4, 20.41], [0.52, 1.17, 19.0], [2.51, 19.35, 34.58], [2.51, 21.79, 33.2], [0.37, 20.58, 31.28], [2.51, 19.36, 29.31], [0.37, 18.14, 27.96], [0.37, 20.59, 25.73], [2.51, 19.38, 24.38], [2.49, 21.85, 22.43], [0.31, 20.67, 20.47], [2.43, 19.42, 19.19], [0.37, 15.69, 34.58], [0.37, 18.14, 33.2], [2.51, 16.92, 31.28], [0.37, 15.71, 29.31], [2.51, 14.49, 27.96], [2.51, 16.93, 25.73], [0.37, 15.72, 24.38], [0.33, 18.18, 22.4], [2.43, 16.98, 20.4], [0.27, 15.83, 18.86], [2.51, 12.04, 34.58], [2.51, 14.48, 33.2], [0.37, 13.27, 31.28], [2.51, 12.05, 29.31], [0.37, 10.83, 27.96], [0.37, 13.28, 25.73], [2.51, 12.06, 24.38], [2.47, 14.51, 22.39], [0.29, 13.29, 20.41], [2.44, 12.0, 19.18], [0.37, 8.38, 34.58], [0.37, 10.82, 33.2], [2.51, 9.61, 31.28], [0.37, 8.4, 29.31], [2.51, 7.18, 27.96], [2.51, 9.62, 25.73], [0.37, 8.41, 24.38], [0.38, 10.83, 22.37], [2.57, 9.53, 20.4], [0.42, 8.27, 18.96], [2.51, 4.72, 34.58], [2.51, 7.17, 33.2], [0.37, 5.96, 31.28], [2.51, 4.74, 29.31], [0.37, 3.52, 27.96], [0.37, 5.97, 25.73], [2.51, 4.75, 24.38], [2.53, 7.22, 22.51], [0.41, 6.03, 20.6], [2.56, 4.96, 19.21]], "largest_force_eV_per_A": 0.032}, "notes_on_the_results": {"warnings": ["SrSn₂As₂ has few states at its Fermi level, which its faces, strain or doping can therefore move, and it's calculated without spin–orbit coupling. On this k-mesh its slab shows a gap of 0.46 eV, within which that level is unsure, and the standard errors allow half of it."]}, "run_times": ["structure search with the learned potential PET-MAD and D3 (140 atoms): 145 s on 16 vCPUs (Intel Xeon).", "r²SCAN+rVV10 relaxation of a slab in our DFT code, 3 runs (60 to 140 atoms): 149 to 897 s each on 16 vCPUs (AMD EPYC, Intel Xeon).", "r²SCAN+rVV10 single point of a slab in our DFT code (140 atoms): 282 s on 60 vCPUs (AMD EPYC).", "r²SCAN+rVV10 single point of a slab in our DFT code, 2 runs (60 to 80 atoms): 139 to 196 s each on 16 vCPUs (AMD EPYC, Intel Xeon)."]}